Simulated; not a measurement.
{"formula": "C6H12Cl6N8O2P6", "space_group": "P-1", "property": "spin–orbit splittings at the band edges", "method": {"name": "r²SCAN with spin–orbit coupling", "program": "dft", "known_error": "In our tests on 11 semiconductors with no atom heavier than tellurium, r²SCAN's split-off energies were typically 5% under the measured ones (in Carrier and Wei, arXiv:cond-mat/0403409), while its gaps are usually too narrow, and its spin splittings have had only one test against measurement (Sakano et al., arXiv:1205.3005)."}, "notes": ["The bands, and so the gap, were made self-consistent with spin–orbit coupling, with no atom moved.", "The crystal has an inversion, which with time reversal keeps every level twofold, so no band's spins are split.", "Coordinates of k are in the reciprocal axes of the conventional cell.", "The remaining notes are on the crystal's structure and ground state.", "In a crystal of molecules, the gap in r²SCAN+rVV10 was typically 35 to 45% narrower than by G₀W₀ in our tests."], "structure": {"cell": {"a": 8.016, "b": 8.458, "c": 9.208, "alpha": 104.46, "beta": 100.44, "gamma": 116.2}, "sites": [["C", "2i", 0.0428, 0.2194, 0.4243], ["C", "2i", 0.1095, 0.8701, 0.7412], ["C", "2i", 0.2437, 0.788, 0.748], ["H", "2i", 0.0729, 0.118, 0.4588], ["H", "2i", 0.0319, 0.8421, 0.8257], ["H", "2i", 0.1805, 0.3378, 0.4326], ["H", "2i", 0.1607, 0.6339, 0.711], ["H", "2i", 0.2004, 0.0241, 0.7778], ["H", "2i", 0.3461, 0.8462, 0.8685], ["P", "2i", 0.2337, 0.7775, 0.4505], ["P", "2i", 0.3261, 0.6248, 0.1951], ["P", "2i", 0.4036, 0.9902, 0.2764], ["O", "2i", 0.0171, 0.6926, 0.4533], ["N", "2i", 0.2361, 0.6054, 0.3323], ["N", "2i", 0.3054, 0.9648, 0.4092], ["N", "2i", 0.361, 0.8379, 0.6406], ["N", "2i", 0.3817, 0.8068, 0.1514], ["Cl", "2i", 0.1414, 0.3909, 0.9968], ["Cl", "2i", 0.2864, 0.0979, 0.1444], ["Cl", "2i", 0.4355, 0.4057, 0.7602]], "relaxed_in": "r²SCAN+rVV10", "starting_structure": "a measured one from the Crystallography Open Database"}, "values": {"r²SCAN_gap_without_the_coupling_eV": 4.51, "r²SCAN_gap_with_the_coupling_eV": 4.51, "valence_top_at": "zone-boundary point k = (0, 0, 0.5)", "conduction_bottom_at": "near k = (0.21, 0.46, −0.25)", "valence_spin_splitting_meV": 0, "valence_spin_splitting_coefficient_α_eV_Å": 0, "conduction_spin_splitting_meV": 0, "conduction_spin_splitting_coefficient_α_eV_Å": 0}, "ground_state": {"method": "r²SCAN+rVV10", "program": "dft", "energy_above_hull_meV_per_atom": 159, "magnetic_order": "none"}, "notes_on_the_results": {"notes": ["Without the coupling, neither edge is a threefold level that lies clear of the other bands, so no split-off energy is given."]}, "run_times": {"this_property": ["r²SCAN single point, 2 runs (40 atoms): 10 s (3×3×3 k-mesh) and 15 s (100 k-points) on 16 vCPUs (AMD EPYC).", "r²SCAN single point with band energies, 3 runs (40 atoms, 3×3×3 k-mesh): from 10 s (bands at 31 k-points) to 17 s (bands at 107 k-points) on 16 vCPUs, summing to 43 s.", "r²SCAN+SOC single point with band energies (40 atoms, 3×3×3 k-mesh, with a search for the band edges over many further k-points): 17 s on 16 vCPUs (AMD EPYC).", "Together these used 23 vCPU-minutes."]}}